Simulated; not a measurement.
{"formula": "Cs4PoSe", "space_group": "P4/mmm", "property": "effective masses", "method": {"name": "r²SCAN+rVV10 without spin–orbit coupling or phonons, as the bare bands' conductivity masses, averaged over each edge's carriers at 300 K", "program": "The DFT code and BoltzTraP2 26.3.1"}, "notes": ["A carrier's mass is the harmonic mean over directions.", "The distance to the next band is the least at one k-point, among the states within 0.1 eV of the edge.", "Spin–orbit coupling on its heavy atoms can change the masses markedly.", "Spin–orbit coupling splits a degenerate valence top, and can make the holes' density-of-states mass lighter.", "The remaining notes are on the crystal's structure and ground state.", "Nearly all the compounds of Po from which the hull is built are copies of like elements' compounds, so a missing competing phase is likelier than usual.", "Without spin–orbit coupling, the gap in r²SCAN+rVV10 of a compound of Pb, Bi or Po can be far wider than the real one, as it is in PbTe and Bi₂Te₃.", "With spin–orbit coupling a gap in r²SCAN+rVV10 is usually too narrow, so it needn't be nearer the real one than the gap without."], "caution": "Some of these results are doubtful; see the notes after them.", "values": {"electron_mass_mₑ": 0.33, "electron_masses_by_direction_mₑ": {"in the ab plane": 0.34, "along c": 0.31}, "electron_density_of_states_mass_mₑ": 0.33, "effective_density_of_conduction_states_at_300_K_per_cm3": 4.7e+18, "conduction_bottom_at": "Γ", "distance_to_the_next_conduction_band_eV": 0.64, "hole_mass_mₑ": 3.2, "hole_masses_by_direction_mₑ": {"in the ab plane": 3.8, "along c": 2.4}, "hole_density_of_states_mass_mₑ": 6.3, "effective_density_of_valence_states_at_300_K_per_cm3": 4e+20, "valence_top_at": "Γ", "distance_to_the_next_valence_band_eV": 0.0}, "structure": {"cell": {"a": 6.107, "c": 8.79}, "sites": [["Cs", "4i", 0, 0.5, 0.2679], ["Po", "1a", 0, 0, 0], ["Se", "1d", 0.5, 0.5, 0.5]], "relaxed_in": "r²SCAN+rVV10", "starting_structure": "a guess, made by putting other elements into another crystal's structure, with its cell estimated from like compounds, by learned potentials and a fit to DFT's volumes"}, "ground_state": {"method": "r²SCAN+rVV10", "program": "dft", "energy_above_hull_meV_per_atom": 32, "magnetic_order": "none"}, "notes_on_the_results": {"notes": ["Two bands meet at the valence top, to within 5 meV."], "on_the_method": {"known_error": "We have no test on bands as narrow as its holes', whose masses depend strongly on the functional, and whose real carriers often hop as small polarons."}}, "run_times": {"this_property": ["r²SCAN+rVV10 single point with band energies, 2 runs (6 atoms, 36 k-points): 21 s (bands at 39 k-points) and 23 s (bands at 24 k-points) on 4 vCPUs (Intel Xeon).", "r²SCAN+rVV10 single point with band energies, 4 runs (6 atoms, 36 k-points): from 7 s (bands at 127 k-points) to 25 s (bands at 320 k-points) on 16 vCPUs, summing to 62 s.", "BoltzTraP2, band interpolation and Boltzmann transport (6 atoms, 7 bands, 362 irreducible k-points): 9 s on 4 vCPUs (AMD EPYC).", "Together these used 20 vCPU-minutes."]}}